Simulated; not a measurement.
{"formula": "Cs2AuHCl6", "space_group": "I4/mmm", "property": "Bader charges", "method": {"name": "r²SCAN+rVV10, with Bader's analysis of the density", "program": "our DFT code", "known_error": "In our tests on over 100 crystals, our DFT code's and VASP's mean charges of an element differed by 0.01 e in the median, and by about 0.3 e at most, in perchlorates, where our DFT code's match a calculation with all the electrons."}, "notes": ["Sites are numbered by element in the order of the structure's list, and are given only where an element's atoms differ by 0.05 e or more.", "A Bader charge is not an oxidation state: in a salt it's usually smaller, and in an alloy it also counts how the atoms share the space.", "Our own script averages the atoms' charges, and gives any maximum of the density on a bond between two like atoms of a non-metal or metalloid to those atoms.", "The values leave out spin–orbit coupling.", "The remaining notes are on the crystal's structure and ground state.", "In our tests on compounds of Rh, Ir, Pd, Pt or Au with oxygen or a halogen, the gap in r²SCAN+rVV10 was typically 30 to 50% narrower than HSE06's, which may itself be too wide."], "values": {"mean_charges_e": {"Cs": 0.88, "Au": 0.83, "H": 0.41, "Cl": -0.5}, "charges_of_unlike_sites_e": {"Cl1": -0.61, "Cl2": -0.45}, "mean_basin_volumes_Å3": {"Cs": 37.3, "Au": 19.0, "H": 2.5, "Cl": 29.8}}, "structure": {"cell": {"a": 7.546, "c": 9.658}, "sites": [["Cs", "4d", 0, 0.5, 0.25], ["Au", "2a", 0, 0, 0], ["H", "2b", 0, 0, 0.5], ["Cl", "4e", 0, 0, 0.3378], ["Cl", "8h", 0.2157, 0.2157, 0]], "relaxed_in": "r²SCAN+rVV10", "starting_structure": "a calculated one, made by putting other elements into a structure from the Materials Project or the Crystallography Open Database and relaxing it with the learned potential PET-OMat"}, "ground_state": {"method": "r²SCAN+rVV10", "program": "our DFT code", "energy_above_hull_meV_per_atom": 0, "magnetic_order": "none"}, "run_times": {"this_property": ["Our DFT code, r²SCAN+rVV10 single point with Bader charges (10 atoms, 144 k-points): 20 s on 4 vCPUs (Intel Xeon)."]}}